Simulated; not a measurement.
{"formula": "Hf3Ni2AuZn3", "space_group": "P-62m", "property": "plasma frequency and Fermi velocity", "method": {"name": "r²SCAN", "program": "The DFT code and BoltzTraP2 26.3.1", "known_error": "In our tests on 28 metals, its plasma frequencies missed the measured ones by 13% in the median and were mostly too high, most of all in the magnets Fe and FeSn, at 1.7 and 2.6 times the measured."}, "notes": ["BoltzTraP2 interpolated the bands from 140 irreducible k-points. The sums over the Fermi surface are at 300 K, without spin–orbit coupling. The plasma frequency is Drude's, unscreened. All electrons are taken to have one mean free path λ, which isn't calculated. Correlations that make electrons heavier are left out."], "structure": {"cell": {"a": 6.985, "c": 3.399}, "sites": [["Hf", "3f", 0.4092, 0, 0], ["Ni", "2d", "1/3", "2/3", 0.5], ["Au", "1a", 0, 0, 0], ["Zn", "3g", 0.7208, 0, 0.5]], "relaxed_in": "r²SCAN", "starting_structure": "a calculated one from the Open Quantum Materials Database"}, "values": {"plasma_frequency_eV": 3.71, "rms_fermi_velocity_1e5_m_per_s": 3.85, "resistivity_times_mean_free_path_1e-16_ohm_m2": 15.4, "lowest_plasma_frequency_eV": 2.51, "highest_plasma_frequency_eV": 5.35, "resistivity_times_mean_free_path_along_best_axis_1e-16_ohm_m2": 7.93, "resistivity_times_mean_free_path_along_worst_axis_1e-16_ohm_m2": 29.1}, "ground_state": {"method": "r²SCAN", "program": "dft", "energy_above_hull_meV_per_atom": 0, "magnetic_order": "none"}, "notes_on_the_results": {"notes": ["The plasma frequency is 2.51 eV in the ab plane and 5.35 along c, with a root mean square of 3.71. On their own k-mesh, these sums have 0.56 states per eV and atom at the Fermi level.", "The resistivity times λ is 29.1 × 10⁻¹⁶ Ω m² in the ab plane and 7.93 along c, with a harmonic mean of 15.4."]}, "run_times": {"this_property": ["r²SCAN single point with band energies, 2 runs (9 atoms, 432 k-points): 33 s (bands at 64 k-points) and 42 s (bands at 140 k-points) on 4 vCPUs (AMD EPYC).", "r²SCAN single point with band energies (9 atoms, 432 k-points, bands at 320 k-points): 42 s on 16 vCPUs (Intel Xeon).", "BoltzTraP2, band interpolation and Boltzmann transport, 2 runs (9 atoms, 6 bands): 4 s (64 irreducible k-points) and 6 s (140 irreducible k-points) on 4 vCPUs (AMD EPYC).", "Together these used 17 vCPU-minutes."]}}